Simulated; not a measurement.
{"formula": "YAg2ScSe4", "space_group": "P2/m", "property": "spin–orbit splittings at the band edges", "method": {"name": "r²SCAN with spin–orbit coupling", "program": "dft", "known_error": "In our tests on 11 semiconductors with no atom heavier than tellurium, r²SCAN's split-off energies were typically 5% under the measured ones (in Carrier and Wei, arXiv:cond-mat/0403409), while its gaps are usually too narrow, and its spin splittings have had only one test against measurement (Sakano et al., arXiv:1205.3005)."}, "notes": ["The bands, and so the gap, were made self-consistent with spin–orbit coupling, with no atom moved.", "The crystal has an inversion, which with time reversal keeps every level twofold, so no band's spins are split.", "Coordinates of k are in the reciprocal axes of the conventional cell.", "The remaining notes are on the crystal's structure and ground state.", "r²SCAN puts Cu's and Ag's filled d levels too high, so such a compound's gap is typically 0.6 to 1.1 eV too narrow, and can close."], "values": {"r²SCAN_gap_without_the_coupling_eV": 1.45, "r²SCAN_gap_with_the_coupling_eV": 1.38, "valence_top_at": "zone-boundary point k = (0.5, 0, 0)", "conduction_bottom_at": "Γ", "valence_spin_splitting_meV": 0, "valence_spin_splitting_coefficient_α_eV_Å": 0, "conduction_spin_splitting_meV": 0, "conduction_spin_splitting_coefficient_α_eV_Å": 0}, "structure": {"cell": {"a": 6.958, "b": 4.046, "c": 7.006, "beta": 110.24}, "sites": [["Ag", "1a", 0, 0, 0], ["Ag", "1f", 0, 0.5, 0.5], ["Y", "1e", 0.5, 0.5, 0], ["Sc", "1g", 0.5, 0, 0.5], ["Se", "2m", 0.2606, 0, 0.7401], ["Se", "2n", 0.2645, 0.5, 0.2625]], "relaxed_in": "r²SCAN", "starting_structure": "a calculated one from the Alexandria database"}, "ground_state": {"method": "r²SCAN", "program": "dft", "energy_above_hull_meV_per_atom": 49, "magnetic_order": "none"}, "notes_on_the_results": {"notes": ["Without the coupling, neither edge is a threefold level that lies clear of the other bands, so no split-off energy is given."]}, "run_times": {"this_property": ["r²SCAN+SOC single point with band energies (8 atoms, 54 k-points, with a search for the band edges over many further k-points): 11 s on 16 vCPUs (AMD EPYC)."]}}